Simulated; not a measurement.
{"material": "amorphous Ta₀.₆Ga₀.₄O₂.₁ on 4H-SiC", "family": "amorphous insulators on GaN and silicon carbide", "design": {"channel": "4H-SiC", "host": "Ta", "guest": "Ga", "share": 0.4, "nitrogen": 0}, "what": "one periodic stack of amorphous Ta₀.₆Ga₀.₄O₂.₁ and 4H-SiC(0001), with two interfaces", "formula": "Ga12Ta18C120H24O75Si120", "method": "Quenched from the melt with the learned potential PET-MAD, and partly relaxed in r²SCAN with the channel's inner planes held. The barriers use this stack's line-up, HSE06 edges for the channel, and dielectric-dependent PBE0 edges for the vibrating glass. The channel is two mirrored halves, whose backs are capped with hydrogen and face each other across a gap.", "check_against_measurements": {"summary": "Barriers for holes were compared with 18 photoemission values from three groups, mostly of simple oxides on GaN. A change of insulator within one group's values was 0.63 eV off, against 1.03 eV for predicting no change, but among the metal oxides alone it was hardly better than predicting no change. Barriers for electrons failed the same check (1.6 eV off, no better than no change), and oxynitrides, the interface's own dipole and the other properties are unchecked.", "properties": {"barrier for holes": {"bar": "missed, with an error in a change of 0.63 eV, where 0.5 was allowed and predicting no change gives 1.03", "least_change_taken_as_resolved": "0.65 eV"}}, "failed": {"barrier for electrons": "an error in a change of 1.63 eV, against a bar of 0.50 and 1.60 for predicting no change"}}, "known_limit": "Against 12 measured cases on GaN and SiC, ten of this method's conduction edges were within about 0.8 eV, as often high as low. MgO's was about 3 eV too low, and that of an oxide of Al and Ti 1.5 eV too high. So a change in the barrier for electrons between insulators was no better than predicting none.", "caveats": ["By our own rule, a cell is partly crystallised if its cations' strongest Bragg peak is over half a perfect crystal's. Glassy ones have 0.15 to 0.4 of it, and some lie between.", "The hybrid's gaps of these glasses can miss those of real films by about 2 eV either way. Silica's is 9.9 eV against a measured 8.9 (Afanas'ev and Stesmans, 2000), and MgO's barriers on GaN are 2.3 eV for holes and 0.1 for electrons, against a measured 1.2 and 2.8 (Supardan and colleagues, 2019)."], "quench_ps": 13.8, "partly_crystallised": false, "strongest_bragg_peak_of_the_cations": 0.306, "barriers_ev": {"electrons": 0.556, "holes": 2.363}, "r2scan_gap_at_one_k_point_ev": 2.719, "largest_force_left_ev_angstrom": 0.066, "structure_from_learned_potential": {"lattice_angstrom": [[9.228, 5.328, 0.0], [-9.228, 5.328, 0.0], [0.0, 0.0, 45.014]], "sites_fractional": [["Si", 0.9982, 0.4988, 0.6095], ["Si", 0.1665, 0.8324, 0.6088], ["Si", 0.998, 0.9979, 0.6101], ["Si", 0.1709, 0.3319, 0.6094], ["Si", 0.3259, 0.6627, 0.6104], ["Si", 0.3353, 0.1645, 0.6076], ["Si", 0.4985, 0.499, 0.6078], ["Si", 0.6676, 0.8355, 0.6105], ["Si", 0.4962, 0.998, 0.6077], ["Si", 0.6649, 0.3341, 0.6075], ["Si", 0.8301, 0.6661, 0.6081], ["Si", 0.8315, 0.1677, 0.6089], ["C", 0.1626, 0.664, 0.5948], ["C", 0.3314, 0.9981, 0.5939], ["C", 0.1665, 0.164, 0.5953], ["C", 0.3325, 0.5004, 0.5951], ["C", 0.4971, 0.8301, 0.5964], ["C", 0.4993, 0.3329, 0.5938], ["C", 0.6644, 0.6672, 0.5947], ["C", 0.833, 0.0018, 0.5954], ["C", 0.6646, 0.1663, 0.5947], ["C", 0.8334, 0.4997, 0.5947], ["C", 0.9987, 0.8322, 0.5953], ["C", 0.0021, 0.3336, 0.5962], ["Si", 0.1656, 0.6658, 0.5531], ["Si", 0.3326, 0.9995, 0.5525], ["Si", 0.1662, 0.1659, 0.5532], ["Si", 0.3332, 0.5004, 0.5531], ["Si", 0.4994, 0.8322, 0.5536], ["Si", 0.4999, 0.3332, 0.5523], ["Si", 0.6662, 0.6671, 0.553], ["Si", 0.8332, 0.0002, 0.5534], ["Si", 0.6662, 0.1664, 0.5528], ["Si", 0.8339, 0.5004, 0.5528], ["Si", 0.9998, 0.8333, 0.5532], ["Si", 0.0008, 0.3336, 0.5534], ["C", 0.1667, 0.5, 0.539], ["C", 0.3333, 0.8333, 0.539], ["C", 0.1667, 1.0, 0.539], ["C", 0.3333, 0.3333, 0.539], ["C", 0.5, 0.6667, 0.539], ["C", 0.5, 0.1667, 0.539], ["C", 0.6667, 0.5, 0.539], ["C", 0.8333, 0.8333, 0.539], ["C", 0.6667, 1.0, 0.539], ["C", 0.8333, 0.3333, 0.539], ["C", 0.0, 0.6667, 0.539], ["C", 0.0, 0.1667, 0.539], ["Si", 0.1667, 0.5, 0.4969], ["Si", 0.3333, 0.8333, 0.4969], ["Si", 0.1667, 1.0, 0.4969], ["Si", 0.3333, 0.3333, 0.4969], ["Si", 0.5, 0.6667, 0.4969], ["Si", 0.5, 0.1667, 0.4969], ["Si", 0.6667, 0.5, 0.4969], ["Si", 0.8333, 0.8333, 0.4969], ["Si", 0.6667, 1.0, 0.4969], ["Si", 0.8333, 0.3333, 0.4969], ["Si", 0.0, 0.6667, 0.4969], ["Si", 0.0, 0.1667, 0.4969], ["C", 0.1667, 0.6667, 0.4829], ["C", 0.3333, 0.0, 0.4829], ["C", 0.1667, 0.1667, 0.4829], ["C", 0.3333, 0.5, 0.4829], ["C", 0.5, 0.8333, 0.4829], ["C", 0.5, 0.3333, 0.4829], ["C", 0.6667, 0.6667, 0.4829], ["C", 0.8333, 0.0, 0.4829], ["C", 0.6667, 0.1667, 0.4829], ["C", 0.8333, 0.5, 0.4829], ["C", 0.0, 0.8333, 0.4829], ["C", 0.0, 0.3333, 0.4829], ["Si", 0.1667, 0.6667, 0.441], ["Si", 0.3333, 0.0, 0.441], ["Si", 0.1667, 0.1667, 0.441], ["Si", 0.3333, 0.5, 0.441], ["Si", 0.5, 0.8333, 0.441], ["Si", 0.5, 0.3333, 0.441], ["Si", 0.6667, 0.6667, 0.441], ["Si", 0.8333, 0.0, 0.441], ["Si", 0.6667, 0.1667, 0.441], ["Si", 0.8333, 0.5, 0.441], ["Si", 0.0, 0.8333, 0.441], ["Si", 0.0, 0.3333, 0.441], ["C", 1.0, 0.5, 0.4271], ["C", 0.1667, 0.8333, 0.4271], ["C", 0.0, 0.0, 0.4271], ["C", 0.1667, 0.3333, 0.4271], ["C", 0.3333, 0.6667, 0.4271], ["C", 0.3333, 0.1667, 0.4271], ["C", 0.5, 0.5, 0.4271], ["C", 0.6667, 0.8333, 0.4271], ["C", 0.5, 1.0, 0.4271], ["C", 0.6667, 0.3333, 0.4271], ["C", 0.8333, 0.6667, 0.4271], ["C", 0.8333, 0.1667, 0.4271], ["Si", 1.0, 0.5, 0.3851], ["Si", 0.1667, 0.8333, 0.3851], ["Si", 0.0, 0.0, 0.3851], ["Si", 0.1667, 0.3333, 0.3851], ["Si", 0.3333, 0.6667, 0.3851], ["Si", 0.3333, 0.1667, 0.3851], ["Si", 0.5, 0.5, 0.3851], ["Si", 0.6667, 0.8333, 0.3851], ["Si", 0.5, 1.0, 0.3851], ["Si", 0.6667, 0.3333, 0.3851], ["Si", 0.8333, 0.6667, 0.3851], ["Si", 0.8333, 0.1667, 0.3851], ["C", 0.1667, 0.6667, 0.371], ["C", 0.3333, 0.0, 0.371], ["C", 0.1667, 0.1667, 0.371], ["C", 0.3333, 0.5, 0.371], ["C", 0.5, 0.8333, 0.371], ["C", 0.5, 0.3333, 0.371], ["C", 0.6667, 0.6667, 0.371], ["C", 0.8333, 0.0, 0.371], ["C", 0.6667, 0.1667, 0.371], ["C", 0.8333, 0.5, 0.371], ["C", 0.0, 0.8333, 0.371], ["C", 0.0, 0.3333, 0.371], ["H", 0.1667, 0.6667, 0.3473], ["H", 0.3333, 0.0, 0.3473], ["H", 0.1667, 0.1667, 0.3473], ["H", 0.3333, 0.5, 0.3473], ["H", 0.5, 0.8333, 0.3473], ["H", 0.5, 0.3333, 0.3473], ["H", 0.6667, 0.6667, 0.3473], ["H", 0.8333, 0.0, 0.3473], ["H", 0.6667, 0.1667, 0.3473], ["H", 0.8333, 0.5, 0.3473], ["H", 0.0, 0.8333, 0.3473], ["H", 0.0, 0.3333, 0.3473], ["Si", 0.9972, 0.5016, 0.001], ["Si", 0.1692, 0.8381, 0.0004], ["Si", 0.9966, 0.0036, 0.0012], ["Si", 0.1669, 0.3315, 0.0002], ["Si", 0.3286, 0.6686, 0.0008], ["Si", 0.3274, 0.1655, 0.9998], ["Si", 0.4995, 0.5037, 0.9995], ["Si", 0.67, 0.8355, 0.999], ["Si", 0.5037, 0.0104, 0.999], ["Si", 0.6617, 0.3359, 0.0027], ["Si", 0.8352, 0.6689, 0.9989], ["Si", 0.8324, 0.1723, 0.0008], ["C", 0.1648, 0.669, 0.0149], ["C", 0.3351, 0.0038, 0.0139], ["C", 0.1637, 0.1666, 0.0149], ["C", 0.3319, 0.5024, 0.0138], ["C", 0.5004, 0.8367, 0.0116], ["C", 0.4933, 0.3345, 0.0141], ["C", 0.6681, 0.6683, 0.0133], ["C", 0.8307, 0.0035, 0.0142], ["C", 0.6674, 0.1709, 0.0154], ["C", 0.8319, 0.5032, 0.0144], ["C", 0.9996, 0.8364, 0.0134], ["C", 0.0016, 0.3357, 0.0137], ["Si", 0.1664, 0.6671, 0.0563], ["Si", 0.3339, 0.0009, 0.0558], ["Si", 0.1663, 0.1666, 0.0563], ["Si", 0.333, 0.5003, 0.0559], ["Si", 0.5003, 0.8342, 0.0551], ["Si", 0.4983, 0.3334, 0.056], ["Si", 0.6671, 0.6669, 0.0555], ["Si", 0.8326, 0.0005, 0.056], ["Si", 0.6666, 0.167, 0.0565], ["Si", 0.8333, 0.5011, 0.0562], ["Si", 0.9997, 0.8336, 0.0557], ["Si", 0.0004, 0.3337, 0.0559], ["C", 0.1667, 0.5, 0.0698], ["C", 0.3333, 0.8333, 0.0698], ["C", 0.1667, 1.0, 0.0698], ["C", 0.3333, 0.3333, 0.0698], ["C", 0.5, 0.6667, 0.0698], ["C", 0.5, 0.1667, 0.0698], ["C", 0.6667, 0.5, 0.0698], ["C", 0.8333, 0.8333, 0.0698], ["C", 0.6667, 1.0, 0.0698], ["C", 0.8333, 0.3333, 0.0698], ["C", 0.0, 0.6667, 0.0698], ["C", 0.0, 0.1667, 0.0698], ["Si", 0.1667, 0.5, 0.1119], ["Si", 0.3333, 0.8333, 0.1119], ["Si", 0.1667, 1.0, 0.1119], ["Si", 0.3333, 0.3333, 0.1119], ["Si", 0.5, 0.6667, 0.1119], ["Si", 0.5, 0.1667, 0.1119], ["Si", 0.6667, 0.5, 0.1119], ["Si", 0.8333, 0.8333, 0.1119], ["Si", 0.6667, 1.0, 0.1119], ["Si", 0.8333, 0.3333, 0.1119], ["Si", 0.0, 0.6667, 0.1119], ["Si", 0.0, 0.1667, 0.1119], ["C", 0.1667, 0.6667, 0.1259], ["C", 0.3333, 0.0, 0.1259], ["C", 0.1667, 0.1667, 0.1259], ["C", 0.3333, 0.5, 0.1259], ["C", 0.5, 0.8333, 0.1259], ["C", 0.5, 0.3333, 0.1259], ["C", 0.6667, 0.6667, 0.1259], ["C", 0.8333, 0.0, 0.1259], ["C", 0.6667, 0.1667, 0.1259], ["C", 0.8333, 0.5, 0.1259], ["C", 0.0, 0.8333, 0.1259], ["C", 0.0, 0.3333, 0.1259], ["Si", 0.1667, 0.6667, 0.1678], ["Si", 0.3333, 0.0, 0.1678], ["Si", 0.1667, 0.1667, 0.1678], ["Si", 0.3333, 0.5, 0.1678], ["Si", 0.5, 0.8333, 0.1678], ["Si", 0.5, 0.3333, 0.1678], ["Si", 0.6667, 0.6667, 0.1678], ["Si", 0.8333, 0.0, 0.1678], ["Si", 0.6667, 0.1667, 0.1678], ["Si", 0.8333, 0.5, 0.1678], ["Si", 0.0, 0.8333, 0.1678], ["Si", 0.0, 0.3333, 0.1678], ["C", 1.0, 0.5, 0.1817], ["C", 0.1667, 0.8333, 0.1817], ["C", 0.0, 0.0, 0.1817], ["C", 0.1667, 0.3333, 0.1817], ["C", 0.3333, 0.6667, 0.1817], ["C", 0.3333, 0.1667, 0.1817], ["C", 0.5, 0.5, 0.1817], ["C", 0.6667, 0.8333, 0.1817], ["C", 0.5, 1.0, 0.1817], ["C", 0.6667, 0.3333, 0.1817], ["C", 0.8333, 0.6667, 0.1817], ["C", 0.8333, 0.1667, 0.1817], ["Si", 1.0, 0.5, 0.2237], ["Si", 0.1667, 0.8333, 0.2237], ["Si", 0.0, 0.0, 0.2237], ["Si", 0.1667, 0.3333, 0.2237], ["Si", 0.3333, 0.6667, 0.2237], ["Si", 0.3333, 0.1667, 0.2237], ["Si", 0.5, 0.5, 0.2237], ["Si", 0.6667, 0.8333, 0.2237], ["Si", 0.5, 1.0, 0.2237], ["Si", 0.6667, 0.3333, 0.2237], ["Si", 0.8333, 0.6667, 0.2237], ["Si", 0.8333, 0.1667, 0.2237], ["C", 0.1667, 0.6667, 0.2378], ["C", 0.3333, 0.0, 0.2378], ["C", 0.1667, 0.1667, 0.2378], ["C", 0.3333, 0.5, 0.2378], ["C", 0.5, 0.8333, 0.2378], ["C", 0.5, 0.3333, 0.2378], ["C", 0.6667, 0.6667, 0.2378], ["C", 0.8333, 0.0, 0.2378], ["C", 0.6667, 0.1667, 0.2378], ["C", 0.8333, 0.5, 0.2378], ["C", 0.0, 0.8333, 0.2378], ["C", 0.0, 0.3333, 0.2378], ["H", 0.1667, 0.6667, 0.2615], ["H", 0.3333, 0.0, 0.2615], ["H", 0.1667, 0.1667, 0.2615], ["H", 0.3333, 0.5, 0.2615], ["H", 0.5, 0.8333, 0.2615], ["H", 0.5, 0.3333, 0.2615], ["H", 0.6667, 0.6667, 0.2615], ["H", 0.8333, 0.0, 0.2615], ["H", 0.6667, 0.1667, 0.2615], ["H", 0.8333, 0.5, 0.2615], ["H", 0.0, 0.8333, 0.2615], ["H", 0.0, 0.3333, 0.2615], ["O", 0.2242, 0.3143, 0.8545], ["Ta", 0.4102, 0.0288, 0.6797], ["O", 0.2879, 0.0988, 0.6943], ["O", 0.279, 0.5131, 0.9104], ["O", 0.9438, 0.5741, 0.7524], ["O", 0.3082, 0.3093, 0.7919], ["O", 0.7449, 0.1888, 0.7645], ["Ga", 0.3024, 0.9191, 0.7524], ["O", 0.4834, 0.0013, 0.6437], ["O", 0.5798, 0.5235, 0.8517], ["O", 0.8117, 0.6623, 0.6444], ["O", 0.4791, 0.3935, 0.6951], ["O", 0.0182, 0.7083, 0.69], ["O", 0.2215, 0.9982, 0.8482], ["Ta", 0.411, 0.0387, 0.8246], ["O", 0.0704, 0.2224, 0.9105], ["O", 0.3255, 0.8379, 0.6922], ["Ta", 0.8375, 0.8587, 0.9329], ["Ta", 0.628, 0.9638, 0.8765], ["O", 0.1274, 0.5626, 0.7982], ["O", 0.1829, 0.3242, 0.9634], ["O", 0.0385, 0.6484, 0.9135], ["Ga", 0.1464, 0.6699, 0.9469], ["O", 0.9929, 0.9896, 0.6461], ["O", 0.1722, 0.2438, 0.7029], ["Ga", 0.8344, 0.8543, 0.6681], ["O", 0.6435, 0.0872, 0.9089], ["O", 0.061, 0.0592, 0.8134], ["O", 0.0382, 0.9468, 0.9172], ["O", 0.3286, 0.0181, 0.7873], ["O", 0.1794, 0.8294, 0.6446], ["O", 0.1789, 0.8352, 0.9646], ["O", 0.5555, 0.7638, 0.8742], ["O", 0.0223, 0.7159, 0.8528], ["O", 0.8112, 0.7348, 0.748], ["Ga", 0.961, 0.7581, 0.7228], ["O", 0.9569, 0.7629, 0.799], ["O", 0.9338, 0.9205, 0.7058], ["O", 0.3743, 0.8382, 0.8162], ["O", 0.4754, 0.9853, 0.8625], ["Ga", 0.1191, 0.0624, 0.7182], ["O", 0.8591, 0.2626, 0.7073], ["O", 0.9644, 0.2462, 0.8063], ["O", 0.6454, 0.4893, 0.7917], ["Ta", 0.0114, 0.8693, 0.8331], ["Ta", 0.6559, 0.5211, 0.6737], ["O", 0.4195, 0.5745, 0.8118], ["Ta", 0.768, 0.1071, 0.8035], ["Ta", 0.1077, 0.2143, 0.786], ["O", 0.1322, 0.5487, 0.708], ["Ga", 0.3323, 0.5005, 0.9474], ["O", 0.4685, 0.0356, 0.7293], ["O", 0.7635, 0.6781, 0.9088], ["O", 0.8262, 0.1943, 0.6449], ["O", 0.9888, 0.0124, 0.9646], ["Ta", 0.1119, 0.548, 0.7511], ["O", 0.3057, 0.6515, 0.9633], ["O", 0.4943, 0.4803, 0.6441], ["Ga", 0.6826, 0.6934, 0.8713], ["O", 0.6058, 0.1348, 0.8129], ["O", 0.8429, 0.8328, 0.8518], ["O", 0.9951, 0.5105, 0.9649], ["O", 0.6524, 0.3353, 0.967], ["O", 0.1239, 0.3816, 0.76], ["O", 0.4413, 0.2455, 0.8355], ["O", 0.9811, 0.3982, 0.8772], ["O", 0.2727, 0.7334, 0.7542], ["O", 0.3499, 0.1659, 0.6444], ["O", 0.7775, 0.9434, 0.9066], ["O", 0.6736, 0.3506, 0.644], ["Ga", 0.051, 0.5962, 0.8744], ["O", 0.8288, 0.1887, 0.9641], ["O", 0.2968, 0.1489, 0.9639], ["O", 0.5269, 0.0452, 0.9635], ["O", 0.682, 0.8458, 0.6463], ["O", 0.987, 0.4934, 0.6479], ["Ta", 0.3057, 0.2843, 0.6733], ["O", 0.7023, 0.6887, 0.6921], ["Ta", 0.6806, 0.1169, 0.7271], ["Ta", 0.1423, 0.3779, 0.8841], ["O", 0.1961, 0.3289, 0.6453], ["O", 0.29, 0.6461, 0.646], ["O", 0.3043, 0.1902, 0.9034], ["O", 0.7648, 0.3791, 0.9176], ["O", 0.6973, 0.8385, 0.9632], ["Ta", 0.4878, 0.4349, 0.8161], ["O", 0.7563, 0.0512, 0.8452], ["O", 0.7574, 0.95, 0.7842], ["O", 0.7744, 0.4609, 0.6937], ["O", 0.8447, 0.6788, 0.9617], ["Ta", 0.6898, 0.2084, 0.9414], ["O", 0.614, 0.1674, 0.6877], ["O", 0.2229, 0.596, 0.86], ["O", 0.0232, 0.0823, 0.7536], ["Ga", 0.8248, 0.6166, 0.7765], ["Ta", 0.2908, 0.6424, 0.8207], ["Ta", 0.1625, 0.1318, 0.9329], ["O", 0.493, 0.5132, 0.9632], ["Ga", 0.8406, 0.5647, 0.9287], ["O", 0.7043, 0.9597, 0.7251], ["Ta", 0.1601, 0.673, 0.6743], ["Ga", 0.8266, 0.9172, 0.747], ["O", 0.1374, 0.9115, 0.7377], ["Ta", 0.8144, 0.3273, 0.6721], ["Ga", 0.2874, 0.1839, 0.8629]]}, "structure_after_r2scan": {"lattice_angstrom": [[9.228, 5.328, 0.0], [-9.228, 5.328, 0.0], [0.0, 0.0, 45.014]], "sites_fractional": [["Si", 0.9993, 0.4977, 0.6092], ["Si", 0.1679, 0.8315, 0.6093], ["Si", 0.9989, 0.9973, 0.6099], ["Si", 0.1722, 0.3311, 0.6092], ["Si", 0.3278, 0.6619, 0.6098], ["Si", 0.3361, 0.164, 0.6072], ["Si", 0.5, 0.4985, 0.6077], ["Si", 0.6684, 0.8347, 0.6102], ["Si", 0.4976, 0.9976, 0.6075], ["Si", 0.6661, 0.3336, 0.6074], ["Si", 0.8313, 0.6654, 0.6079], ["Si", 0.8324, 0.1669, 0.6085], ["C", 0.1638, 0.6636, 0.5949], ["C", 0.3322, 0.9974, 0.594], ["C", 0.1671, 0.1632, 0.5952], ["C", 0.3339, 0.4997, 0.595], ["C", 0.4982, 0.8298, 0.5962], ["C", 0.5004, 0.3324, 0.5938], ["C", 0.6656, 0.6667, 0.5946], ["C", 0.8339, 0.0012, 0.5952], ["C", 0.6654, 0.1657, 0.5946], ["C", 0.8345, 0.4991, 0.5947], ["C", 0.0003, 0.8316, 0.5954], ["C", 0.0032, 0.3328, 0.5961], ["Si", 0.1656, 0.6658, 0.5531], ["Si", 0.3326, 0.9992, 0.5525], ["Si", 0.1663, 0.1656, 0.5531], ["Si", 0.3334, 0.5003, 0.553], ["Si", 0.4996, 0.8321, 0.5535], ["Si", 0.5001, 0.3331, 0.5523], ["Si", 0.6662, 0.667, 0.5529], ["Si", 0.8334, 0.0002, 0.5533], ["Si", 0.6662, 0.1663, 0.5527], ["Si", 0.8341, 0.5002, 0.5528], ["Si", 0.0002, 0.8331, 0.5533], ["Si", 0.0011, 0.3335, 0.5533], ["C", 0.1667, 0.5, 0.539], ["C", 0.3333, 0.8333, 0.539], ["C", 0.1667, 1.0, 0.539], ["C", 0.3333, 0.3333, 0.539], ["C", 0.5, 0.6667, 0.539], ["C", 0.5, 0.1667, 0.539], ["C", 0.6667, 0.5, 0.539], ["C", 0.8333, 0.8333, 0.539], ["C", 0.6667, 1.0, 0.539], ["C", 0.8333, 0.3333, 0.539], ["C", 0.0, 0.6667, 0.539], ["C", 0.0, 0.1667, 0.539], ["Si", 0.1667, 0.5, 0.4969], ["Si", 0.3333, 0.8333, 0.4969], ["Si", 0.1667, 1.0, 0.4969], ["Si", 0.3333, 0.3333, 0.4969], ["Si", 0.5, 0.6667, 0.4969], ["Si", 0.5, 0.1667, 0.4969], ["Si", 0.6667, 0.5, 0.4969], ["Si", 0.8333, 0.8333, 0.4969], ["Si", 0.6667, 1.0, 0.4969], ["Si", 0.8333, 0.3333, 0.4969], ["Si", 0.0, 0.6667, 0.4969], ["Si", 0.0, 0.1667, 0.4969], ["C", 0.1667, 0.6667, 0.4829], ["C", 0.3333, 0.0, 0.4829], ["C", 0.1667, 0.1667, 0.4829], ["C", 0.3333, 0.5, 0.4829], ["C", 0.5, 0.8333, 0.4829], ["C", 0.5, 0.3333, 0.4829], ["C", 0.6667, 0.6667, 0.4829], ["C", 0.8333, 0.0, 0.4829], ["C", 0.6667, 0.1667, 0.4829], ["C", 0.8333, 0.5, 0.4829], ["C", 0.0, 0.8333, 0.4829], ["C", 0.0, 0.3333, 0.4829], ["Si", 0.1667, 0.6667, 0.441], ["Si", 0.3333, 0.0, 0.441], ["Si", 0.1667, 0.1667, 0.441], ["Si", 0.3333, 0.5, 0.441], ["Si", 0.5, 0.8333, 0.441], ["Si", 0.5, 0.3333, 0.441], ["Si", 0.6667, 0.6667, 0.441], ["Si", 0.8333, 0.0, 0.441], ["Si", 0.6667, 0.1667, 0.441], ["Si", 0.8333, 0.5, 0.441], ["Si", 0.0, 0.8333, 0.441], ["Si", 0.0, 0.3333, 0.441], ["C", 1.0, 0.5, 0.4271], ["C", 0.1667, 0.8333, 0.4271], ["C", 0.0, 0.0, 0.4271], ["C", 0.1667, 0.3333, 0.4271], ["C", 0.3333, 0.6667, 0.4271], ["C", 0.3333, 0.1667, 0.4271], ["C", 0.5, 0.5, 0.4271], ["C", 0.6667, 0.8333, 0.4271], ["C", 0.5, 1.0, 0.4271], ["C", 0.6667, 0.3333, 0.4271], ["C", 0.8333, 0.6667, 0.4271], ["C", 0.8333, 0.1667, 0.4271], ["Si", 1.0, 0.5, 0.3851], ["Si", 0.1667, 0.8333, 0.3851], ["Si", 0.0, 0.0, 0.3851], ["Si", 0.1667, 0.3333, 0.3851], ["Si", 0.3333, 0.6667, 0.3851], ["Si", 0.3333, 0.1667, 0.3851], ["Si", 0.5, 0.5, 0.3851], ["Si", 0.6667, 0.8333, 0.3851], ["Si", 0.5, 1.0, 0.3851], ["Si", 0.6667, 0.3333, 0.3851], ["Si", 0.8333, 0.6667, 0.3851], ["Si", 0.8333, 0.1667, 0.3851], ["C", 0.1667, 0.6667, 0.371], ["C", 0.3333, 0.0, 0.371], ["C", 0.1667, 0.1667, 0.371], ["C", 0.3333, 0.5, 0.371], ["C", 0.5, 0.8333, 0.371], ["C", 0.5, 0.3333, 0.371], ["C", 0.6667, 0.6667, 0.371], ["C", 0.8333, 0.0, 0.371], ["C", 0.6667, 0.1667, 0.371], ["C", 0.8333, 0.5, 0.371], ["C", 0.0, 0.8333, 0.371], ["C", 0.0, 0.3333, 0.371], ["H", 0.1667, 0.6667, 0.3473], ["H", 0.3333, 0.0, 0.3473], ["H", 0.1667, 0.1667, 0.3473], ["H", 0.3333, 0.5, 0.3473], ["H", 0.5, 0.8333, 0.3473], ["H", 0.5, 0.3333, 0.3473], ["H", 0.6667, 0.6667, 0.3473], ["H", 0.8333, 0.0, 0.3473], ["H", 0.6667, 0.1667, 0.3473], ["H", 0.8333, 0.5, 0.3473], ["H", 0.0, 0.8333, 0.3473], ["H", 0.0, 0.3333, 0.3473], ["Si", 0.9969, 0.5004, 0.0007], ["Si", 0.17, 0.8366, 0.0002], ["Si", 0.9977, 0.0018, 0.001], ["Si", 0.1672, 0.3301, 0.0002], ["Si", 0.3295, 0.6664, 0.0006], ["Si", 0.3287, 0.1645, 0.9998], ["Si", 0.501, 0.5022, 0.9997], ["Si", 0.6714, 0.8334, 0.9988], ["Si", 0.5033, 0.0081, 0.999], ["Si", 0.663, 0.334, 0.0018], ["Si", 0.8357, 0.6667, 0.9994], ["Si", 0.8329, 0.17, 0.0007], ["C", 0.1654, 0.6674, 0.0145], ["C", 0.3352, 0.0023, 0.0139], ["C", 0.1645, 0.1654, 0.0147], ["C", 0.3327, 0.501, 0.0138], ["C", 0.5011, 0.835, 0.0112], ["C", 0.4954, 0.3332, 0.0138], ["C", 0.6688, 0.6669, 0.0135], ["C", 0.8317, 0.0021, 0.014], ["C", 0.6677, 0.1691, 0.0152], ["C", 0.8319, 0.5009, 0.0144], ["C", 0.0006, 0.835, 0.0134], ["C", 0.0018, 0.3348, 0.0133], ["Si", 0.1664, 0.6667, 0.0561], ["Si", 0.334, 0.0006, 0.0557], ["Si", 0.1662, 0.1663, 0.0562], ["Si", 0.333, 0.5, 0.0558], ["Si", 0.5004, 0.8338, 0.055], ["Si", 0.4986, 0.333, 0.0558], ["Si", 0.6672, 0.6665, 0.0556], ["Si", 0.8327, 0.0003, 0.0559], ["Si", 0.6667, 0.1667, 0.0563], ["Si", 0.8331, 0.5005, 0.0561], ["Si", 0.0, 0.8334, 0.0557], ["Si", 0.0005, 0.3335, 0.0558], ["C", 0.1667, 0.5, 0.0698], ["C", 0.3333, 0.8333, 0.0698], ["C", 0.1667, 1.0, 0.0698], ["C", 0.3333, 0.3333, 0.0698], ["C", 0.5, 0.6667, 0.0698], ["C", 0.5, 0.1667, 0.0698], ["C", 0.6667, 0.5, 0.0698], ["C", 0.8333, 0.8333, 0.0698], ["C", 0.6667, 1.0, 0.0698], ["C", 0.8333, 0.3333, 0.0698], ["C", 0.0, 0.6667, 0.0698], ["C", 0.0, 0.1667, 0.0698], ["Si", 0.1667, 0.5, 0.1119], ["Si", 0.3333, 0.8333, 0.1119], ["Si", 0.1667, 1.0, 0.1119], ["Si", 0.3333, 0.3333, 0.1119], ["Si", 0.5, 0.6667, 0.1119], ["Si", 0.5, 0.1667, 0.1119], ["Si", 0.6667, 0.5, 0.1119], ["Si", 0.8333, 0.8333, 0.1119], ["Si", 0.6667, 1.0, 0.1119], ["Si", 0.8333, 0.3333, 0.1119], ["Si", 0.0, 0.6667, 0.1119], ["Si", 0.0, 0.1667, 0.1119], ["C", 0.1667, 0.6667, 0.1259], ["C", 0.3333, 0.0, 0.1259], ["C", 0.1667, 0.1667, 0.1259], ["C", 0.3333, 0.5, 0.1259], ["C", 0.5, 0.8333, 0.1259], ["C", 0.5, 0.3333, 0.1259], ["C", 0.6667, 0.6667, 0.1259], ["C", 0.8333, 0.0, 0.1259], ["C", 0.6667, 0.1667, 0.1259], ["C", 0.8333, 0.5, 0.1259], ["C", 0.0, 0.8333, 0.1259], ["C", 0.0, 0.3333, 0.1259], ["Si", 0.1667, 0.6667, 0.1678], ["Si", 0.3333, 0.0, 0.1678], ["Si", 0.1667, 0.1667, 0.1678], ["Si", 0.3333, 0.5, 0.1678], ["Si", 0.5, 0.8333, 0.1678], ["Si", 0.5, 0.3333, 0.1678], ["Si", 0.6667, 0.6667, 0.1678], ["Si", 0.8333, 0.0, 0.1678], ["Si", 0.6667, 0.1667, 0.1678], ["Si", 0.8333, 0.5, 0.1678], ["Si", 0.0, 0.8333, 0.1678], ["Si", 0.0, 0.3333, 0.1678], ["C", 1.0, 0.5, 0.1817], ["C", 0.1667, 0.8333, 0.1817], ["C", 0.0, 0.0, 0.1817], ["C", 0.1667, 0.3333, 0.1817], ["C", 0.3333, 0.6667, 0.1817], ["C", 0.3333, 0.1667, 0.1817], ["C", 0.5, 0.5, 0.1817], ["C", 0.6667, 0.8333, 0.1817], ["C", 0.5, 1.0, 0.1817], ["C", 0.6667, 0.3333, 0.1817], ["C", 0.8333, 0.6667, 0.1817], ["C", 0.8333, 0.1667, 0.1817], ["Si", 1.0, 0.5, 0.2237], ["Si", 0.1667, 0.8333, 0.2237], ["Si", 0.0, 0.0, 0.2237], ["Si", 0.1667, 0.3333, 0.2237], ["Si", 0.3333, 0.6667, 0.2237], ["Si", 0.3333, 0.1667, 0.2237], ["Si", 0.5, 0.5, 0.2237], ["Si", 0.6667, 0.8333, 0.2237], ["Si", 0.5, 1.0, 0.2237], ["Si", 0.6667, 0.3333, 0.2237], ["Si", 0.8333, 0.6667, 0.2237], ["Si", 0.8333, 0.1667, 0.2237], ["C", 0.1667, 0.6667, 0.2378], ["C", 0.3333, 0.0, 0.2378], ["C", 0.1667, 0.1667, 0.2378], ["C", 0.3333, 0.5, 0.2378], ["C", 0.5, 0.8333, 0.2378], ["C", 0.5, 0.3333, 0.2378], ["C", 0.6667, 0.6667, 0.2378], ["C", 0.8333, 0.0, 0.2378], ["C", 0.6667, 0.1667, 0.2378], ["C", 0.8333, 0.5, 0.2378], ["C", 0.0, 0.8333, 0.2378], ["C", 0.0, 0.3333, 0.2378], ["H", 0.1667, 0.6667, 0.2615], ["H", 0.3333, 0.0, 0.2615], ["H", 0.1667, 0.1667, 0.2615], ["H", 0.3333, 0.5, 0.2615], ["H", 0.5, 0.8333, 0.2615], ["H", 0.5, 0.3333, 0.2615], ["H", 0.6667, 0.6667, 0.2615], ["H", 0.8333, 0.0, 0.2615], ["H", 0.6667, 0.1667, 0.2615], ["H", 0.8333, 0.5, 0.2615], ["H", 0.0, 0.8333, 0.2615], ["H", 0.0, 0.3333, 0.2615], ["O", 0.2326, 0.303, 0.8542], ["Ta", 0.4121, 0.0236, 0.6793], ["O", 0.2922, 0.0979, 0.6937], ["O", 0.2938, 0.5013, 0.9098], ["O", 0.9519, 0.5434, 0.7558], ["O", 0.3204, 0.2983, 0.7923], ["O", 0.7471, 0.174, 0.7647], ["Ga", 0.3086, 0.9109, 0.7518], ["O", 0.4872, 0.9984, 0.6436], ["O", 0.6018, 0.5105, 0.851], ["O", 0.8137, 0.6609, 0.6442], ["O", 0.4837, 0.3943, 0.6951], ["O", 0.0214, 0.6957, 0.6905], ["O", 0.2345, 0.9867, 0.848], ["Ta", 0.4221, 0.0231, 0.8252], ["O", 0.0748, 0.2125, 0.9103], ["O", 0.3285, 0.8328, 0.6922], ["Ta", 0.8414, 0.8442, 0.9339], ["Ta", 0.6379, 0.9476, 0.8765], ["O", 0.1622, 0.5566, 0.7982], ["O", 0.1833, 0.3224, 0.9634], ["O", 0.0454, 0.6386, 0.9129], ["Ga", 0.1513, 0.6694, 0.9468], ["O", 0.9936, 0.9894, 0.6459], ["O", 0.1788, 0.2445, 0.7027], ["Ga", 0.8349, 0.855, 0.6674], ["O", 0.6531, 0.0734, 0.9089], ["O", 0.0721, 0.0492, 0.8138], ["O", 0.041, 0.9351, 0.9175], ["O", 0.3372, 0.0001, 0.7881], ["O", 0.1831, 0.8272, 0.6453], ["O", 0.181, 0.8335, 0.9642], ["O", 0.566, 0.7476, 0.8717], ["O", 0.0424, 0.7049, 0.8504], ["O", 0.8259, 0.7283, 0.7476], ["Ga", 0.9705, 0.7682, 0.7201], ["O", 0.9657, 0.7552, 0.7979], ["O", 0.9434, 0.9235, 0.7052], ["O", 0.4061, 0.832, 0.8149], ["O", 0.4816, 0.966, 0.8631], ["Ga", 0.1293, 0.0661, 0.7185], ["O", 0.8612, 0.2567, 0.707], ["O", 0.9717, 0.2351, 0.8065], ["O", 0.6591, 0.476, 0.7902], ["Ta", 0.0236, 0.8573, 0.8325], ["Ta", 0.6609, 0.5207, 0.6737], ["O", 0.4434, 0.5651, 0.8122], ["Ta", 0.7756, 0.0981, 0.8036], ["Ta", 0.1195, 0.2068, 0.7868], ["O", 0.1428, 0.5417, 0.7076], ["Ga", 0.335, 0.495, 0.9478], ["O", 0.4734, 0.0293, 0.7288], ["O", 0.7702, 0.6636, 0.9094], ["O", 0.8273, 0.1919, 0.6446], ["O", 0.9917, 0.0065, 0.9643], ["Ta", 0.1245, 0.5366, 0.7513], ["O", 0.3059, 0.6462, 0.9628], ["O", 0.4979, 0.4808, 0.6442], ["Ga", 0.6956, 0.6789, 0.8717], ["O", 0.618, 0.1316, 0.8145], ["O", 0.8584, 0.8185, 0.8525], ["O", 0.9934, 0.512, 0.9644], ["O", 0.6607, 0.3341, 0.966], ["O", 0.1362, 0.3684, 0.7599], ["O", 0.4522, 0.2325, 0.8357], ["O", 0.9933, 0.3894, 0.8759], ["O", 0.2779, 0.7263, 0.7531], ["O", 0.3516, 0.1651, 0.6441], ["O", 0.7795, 0.9231, 0.9061], ["O", 0.676, 0.35, 0.6442], ["Ga", 0.0646, 0.5874, 0.8742], ["O", 0.8297, 0.1829, 0.9639], ["O", 0.3018, 0.149, 0.9638], ["O", 0.5253, 0.0414, 0.9633], ["O", 0.6816, 0.8437, 0.646], ["O", 0.9896, 0.4909, 0.6478], ["Ta", 0.3116, 0.2858, 0.6727], ["O", 0.7115, 0.6906, 0.6921], ["Ta", 0.6852, 0.1083, 0.7268], ["Ta", 0.1532, 0.3689, 0.8838], ["O", 0.1981, 0.3271, 0.6451], ["O", 0.2945, 0.6439, 0.6456], ["O", 0.3047, 0.1745, 0.9028], ["O", 0.7712, 0.3675, 0.9166], ["O", 0.7005, 0.8325, 0.9631], ["Ta", 0.5057, 0.4218, 0.8158], ["O", 0.7635, 0.0365, 0.8452], ["O", 0.7648, 0.9397, 0.7847], ["O", 0.7751, 0.4562, 0.694], ["O", 0.8468, 0.6733, 0.962], ["Ta", 0.6898, 0.197, 0.9408], ["O", 0.6171, 0.1618, 0.6875], ["O", 0.2387, 0.5894, 0.8605], ["O", 0.0315, 0.0751, 0.7542], ["Ga", 0.8389, 0.6048, 0.7753], ["Ta", 0.3195, 0.637, 0.8221], ["Ta", 0.1652, 0.1217, 0.9328], ["O", 0.4965, 0.5112, 0.9635], ["Ga", 0.8473, 0.5493, 0.9306], ["O", 0.712, 0.9525, 0.7252], ["Ta", 0.1661, 0.6652, 0.6743], ["Ga", 0.8332, 0.9096, 0.7477], ["O", 0.1473, 0.9108, 0.7368], ["Ta", 0.8167, 0.3241, 0.672], ["Ga", 0.2961, 0.1724, 0.8622]]}, "definitions": "The barrier for holes is the channel's valence edge less the insulator's, and that for electrons is the insulator's conduction edge less the channel's. By our own rule, the glass's valence edge passes over one filled level for every 20 anions, which in oxides usually puts it 0.2 to 0.7 eV under the highest, and with nitrogen can put it further. Its conduction edge passes over up to as many empty levels that are spread over fewer than ten atoms.", "run_times": ["r²SCAN and HSE06 on the channel's crystal (8 atoms): 8 s on 16 vCPUs (Intel Xeon).", "melt, quench and vibrations of the glass with PET-MAD, 6 runs (105 atoms): 2,636 to 2,889 s each on 4 vCPUs (AMD EPYC).", "r²SCAN relaxation of the glass in the DFT code, 6 runs (105 atoms): 192 to 932 s each on 16 vCPUs (AMD EPYC, Intel Xeon).", "levels of the glass in the DFT code, once with HSE06 and twice with dielectric-dependent PBE0, 6 runs (105 atoms): 303 to 545 s each on 16 vCPUs (AMD EPYC, Intel Xeon).", "melt and quench of the insulator on the channel with PET-MAD, 10 runs (273 atoms): 771 to 1,525 s each on 16 vCPUs (AMD EPYC, Intel Xeon).", "r²SCAN relaxation of the stack in the DFT code, 10 runs (369 atoms): 169 to 576 s each on 16 vCPUs (AMD EPYC, Intel Xeon)."]}